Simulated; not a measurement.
{"formula": "MgAg8Au2", "space_group": "C2/m", "property": "electric field gradients and quadrupole couplings", "method": {"name": "r²SCAN", "program": "dft", "known_error": "In our tests on 74 crystals, 83 quadrupole couplings of various elements lay typically 10% from the measured ones, and within 25% four times in five, though small ones can be far off."}, "notes": ["Spin–orbit coupling is left out, which can move the gradients at and beside Au. In our tests it moved some heavy elements' by next to nothing, and Bi's in Bi₂Se₃ by over half."], "caution": "Some of these results are doubtful; see the notes after them.", "structure": {"cell": {"a": 14.806, "b": 4.108, "c": 6.515, "beta": 105.36}, "sites": [["Mg", "2a", 0, 0, 0], ["Ag", "4i", 0.0903, 0, 0.4547], ["Ag", "4i", 0.1819, 0, 0.9109], ["Ag", "4i", 0.3647, 0, 0.817], ["Ag", "4i", 0.4536, 0, 0.2711], ["Au", "4i", 0.2725, 0, 0.3619]], "relaxed_in": "r²SCAN", "starting_structure": "a calculated one from the Alexandria database"}, "values": {"sites": null}, "ground_state": {"method": "r²SCAN", "program": "dft", "energy_above_hull_meV_per_atom": 52, "magnetic_order": "none"}, "notes_on_the_results": {"notes": ["The gradients are for atoms at rest. Vzz is the tensor's principal value of largest size, in 10²¹ V/m², and η its asymmetry. C_Q is the size of eQVzz/h, for ¹⁹⁷Au, which has spin 3/2 and Q = +547 mb (Stone, IAEA, INDC(NDS)-0833, 2021). A site's number counts its element's sites in the structure's order. None is given as a value, since a gradient at Au didn't settle.", "The gradient at Au didn't settle, since its Vzz of about −1.89 changes by 0.49 on a coarser mesh of k-points.", "Vzz at other sites: Mg +0.14 (with η = 0.99, so of unsure sign), Ag1 +2.50, Ag2 +2.95, Ag3 −1.36, Ag4 −2.37.", "At another element's site that isn't called unsure, a coarser mesh of k-points may change the gradient by up to a quarter, or by 0.04 × 10²¹ V/m² where it is small."]}, "run_times": {"this_property": ["r²SCAN single point with electric field gradients, 2 runs (11 atoms, 800 eV cutoff): 35 s (450 k-points) and 89 s (1,080 k-points) on 16 vCPUs (AMD EPYC)."]}}